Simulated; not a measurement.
{"formula": "Zr7Rh3", "space_group": "P6_3mc", "property": "electric field gradients and quadrupole couplings", "method": {"name": "r²SCAN", "program": "dft", "known_error": "In our tests on 74 crystals, 83 quadrupole couplings of various elements lay typically 10% from the measured ones, and within 25% four times in five, though small ones can be far off."}, "notes": ["The gradients are for atoms at rest. Vzz is the tensor's principal value of largest size. A coupling is the size of eQVzz/h, for the isotope's tabulated quadrupole moment Q (Stone, IAEA, INDC(NDS)-0833, 2021). A site's number counts its element's sites in the structure's order."], "caution": "Some of these results are doubtful; see the notes after them.", "values": {"sites": {"Zr1": {"Vzz_1e21_V_per_m2": 2.47, "asymmetry": 0.0, "Vzz_axis": "along c", "isotope": "91Zr", "quadrupole_coupling_size_MHz": 10.5, "highest_NQR_line_MHz": 3.15}, "Zr2": {"Vzz_1e21_V_per_m2": -8.47, "asymmetry": 0.82, "Vzz_axis": "at right angles to c", "isotope": "91Zr", "quadrupole_coupling_size_MHz": 36.0, "highest_NQR_line_MHz": 9.82}, "Zr3": {"Vzz_1e21_V_per_m2": -4.86, "asymmetry": 0.19, "Vzz_axis": "at right angles to c", "isotope": "91Zr", "quadrupole_coupling_size_MHz": 20.7, "highest_NQR_line_MHz": 6.16}, "Rh": {"Vzz_1e21_V_per_m2": 17.6, "asymmetry": 0.36}}}, "structure": {"cell": {"a": 9.166, "c": 5.733}, "sites": [["Zr", "2b", "1/3", "2/3", 0], ["Zr", "6c", 0.1313, 0.8687, 0.1807], ["Zr", "6c", 0.462, 0.538, 0.4766], ["Rh", "6c", 0.1895, 0.8105, 0.7339]], "relaxed_in": "r²SCAN", "starting_structure": "a calculated one from the Alexandria database"}, "ground_state": {"method": "r²SCAN", "program": "dft", "energy_above_hull_meV_per_atom": 0, "magnetic_order": "none"}, "notes_on_the_results": {"notes": ["At Rh, a coarser mesh of k-points may change the gradient by up to a quarter, or by 0.04 × 10²¹ V/m² where it is small.", "Where the asymmetry is near 1, Vzz's sign and axis say little."]}, "run_times": {"this_property": ["r²SCAN single point with electric field gradients, 2 runs (20 atoms): 21 s (324 k-points) and 30 s (539 k-points) on 16 vCPUs (AMD EPYC)."]}}